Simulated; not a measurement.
{"formula": "PuPt2GeH", "space_group": "Cmcm", "property": "plasma frequency and Fermi velocity", "method": {"name": "r²SCAN", "program": "The DFT code and BoltzTraP2 26.3.1", "known_error": "In our tests on 28 metals, its plasma frequencies missed the measured ones by 13% in the median and were mostly too high, most of all in the magnets Fe and FeSn, at 1.7 and 2.6 times the measured."}, "notes": ["BoltzTraP2 interpolated the bands from 353 irreducible k-points. The sums over the Fermi surface are at 300 K, without spin–orbit coupling. The plasma frequency is Drude's, unscreened. All electrons are taken to have one mean free path λ, which isn't calculated. Correlations that make electrons heavier are left out.", "In reality an actinide's 5f bands are much changed by spin–orbit coupling and by correlation, which are left out, so these figures are only a rough guide wherever those bands reach the Fermi level.", "These are the figures of the magnetic order that is given, and can change much with that order.", "The remaining notes are on the crystal's structure and ground state.", "A partly filled 5f shell has several states in r²SCAN, and a calculation can end in one that is up to 0.1 eV per atom above the lowest, with another gap and another ranking of the magnetic orders. In our tests, r²SCAN's volumes for metals with moments on plutonium ran from 6% too small to 10% too large.", "The ground state's moments on plutonium are the spins alone, without the orbital moments that spin–orbit coupling brings. The real moments on plutonium, and their order, may be quite different, and in many such metals they vanish.", "DFT can miss strong correlation in the 5f bands of plutonium, so the real states at the Fermi level may be quite different.", "r²SCAN can give a metal moments that are too large, or that the real one lacks, and can choose the wrong order."], "caution": "The crystal's structure or ground state is in some doubt; see the notes after the results.", "structure": {"cell": {"a": 4.029, "b": 10.996, "c": 7.196}, "sites": [["Pu", "4c", 0, 0.4449, 0.25], ["Pt", "8f", 0, 0.1576, 0.0525], ["Ge", "4c", 0, 0.7276, 0.25], ["H", "4a", 0, 0, 0]], "relaxed_in": "r²SCAN", "starting_structure": "a calculated one from the Alexandria database"}, "values": {"plasma_frequency_eV": 2.53, "rms_fermi_velocity_1e5_m_per_s": 3.16, "resistivity_times_mean_free_path_1e-16_ohm_m2": 25.4, "lowest_plasma_frequency_eV": 1.75, "highest_plasma_frequency_eV": 3.33, "resistivity_times_mean_free_path_along_best_axis_1e-16_ohm_m2": 14.7, "resistivity_times_mean_free_path_along_worst_axis_1e-16_ohm_m2": 53.8}, "ground_state": {"method": "r²SCAN", "program": "dft", "energy_above_hull_meV_per_atom": 36, "magnetic_order": "antiferromagnetic", "kind_of_order_is_decided_in_this_method": false}, "notes_on_the_results": {"notes": ["The plasma frequency is 3.33 eV along a, 2.26 along b and 1.75 along c, with a root mean square of 2.53. On their own k-mesh, these sums have 0.39 states per eV and atom at the Fermi level.", "The resistivity times λ is 14.7 × 10⁻¹⁶ Ω m² along a, 31.9 along b and 53.8 along c, with a harmonic mean of 25.4.", "The remaining notes are on the crystal's structure and ground state.", "The magnetic order is undecided, since the lowest states are too close to rank with confidence.", "A distortion to a lower symmetry shifts atoms by up to 0.02 Å, which is averaged out in the structure that is given."]}, "run_times": {"this_property": ["r²SCAN single point with band energies, 3 runs (10 atoms, 540 k-points, spin-polarised): from 3.4 min (bands at 148 k-points) to 6.1 min (bands at 320 k-points) on 16 vCPUs (Intel Xeon), summing to 14 min.", "BoltzTraP2, band interpolation and Boltzmann transport, 2 runs (10 atoms, 12 bands): 4 s (148 irreducible k-points) and 4 s (353 irreducible k-points) on 4 vCPUs (Intel Xeon).", "Together these used 3.7 vCPU-hours."]}}